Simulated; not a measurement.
{"formula": "YRu2B2", "space_group": "I4/mmm", "property": "optical response and colour of a metal", "method": {"name": "r²SCAN", "program": "dft", "known_error": "In our tests on 21 metals, its reflectance near 633 nm missed the measured one by 4 percentage points in the median, but by 19 to 28 in copper, TiN and AuAl₂, and in an earlier test by 38 in VN."}, "notes": ["The spectrum is that of independent particles, without local fields or spin–orbit coupling. The free electrons' damping isn't calculated, but taken as 0.1 eV. The transitions between bands are smeared by 0.1 eV, and their lifetimes, which would smooth peaks and dips, are left out.", "A reflectance is a flat surface's at normal incidence, and the colour is that of its mirror reflection in daylight. They and ε are means over polarisations. The film is free-standing and has that mean ε, and the sunlight is AM1.5G. The sphere is far smaller than the wavelength, and a value for a range is a mean over photon energy.", "The lowest plasmon is taken as the first energy at which ε₁ rises through zero with an ε₂ under 2, or under 5 if that zero is sharp. The strongest peak of energy loss can lie far higher. Over 8 eV ε₁ often grazes zero, so the plasmon can be many eV wide, and another zero could have counted. Its energy hasn't been tested against measurement."], "values": {"unscreened_plasma_energy_of_free_electrons_eV": 4.13, "least_unscreened_plasma_energy_over_polarisations_eV": 2.95, "polarisation_of_plasmon_and_onset": "across c", "lowest_plasmon_eV": 14.56, "interband_onset_eV": null, "reflectance_percent": {"450 nm": 37, "550 nm": 41, "633 nm": 38, "650 nm": 38}, "permittivity_at_633_nm": {"ε1": 6.7, "ε2": 11}, "interband_ε2": {"0.5 eV": 24, "0.75 eV": 10, "1 eV": 7.0, "1.25 eV": 6.5, "1.5 eV": 8.7, "2 eV": 11, "3 eV": 9.5, "5 eV": 9.1}, "colour_CIELAB": {"L*": 69, "a*": -4, "b*": 4, "C*": 5}, "sunlight_absorbed_by_an_opaque_piece_percent": 56, "daylight_through_a_10_nm_film_percent": 36, "width_of_hyperbolic_range_eV": 0.26, "absorption_of_a_small_sphere_in_water_um2_per_um3": {"400 to 700 nm": 14, "700 to 1350 nm": 8.8}, "mean_interband_ε2_from_800_to_2500_nm": 9.9}, "structure": {"cell": {"a": 3.987, "c": 9.27}, "sites": [["Y", "2a", 0, 0, 0], ["Ru", "4d", 0, 0.5, 0.25], ["B", "4e", 0, 0, 0.3208]], "relaxed_in": "r²SCAN", "starting_structure": "a calculated one from the Alexandria database"}, "ground_state": {"method": "r²SCAN", "program": "dft", "energy_above_hull_meV_per_atom": 63, "magnetic_order": "none"}, "notes_on_the_results": {"notes": ["The free electrons' plasma energy is 4.13 eV (4.6 across c and 3.0 along c). The plasmon is given for light polarised across c, where the crystal conducts best. That polarisation's ε₁ first rises through zero at 1.34 eV, but with an ε₂ of 7.4 that is too damped to count as a plasmon. The lowest zero that is sharp, or has little loss, is the plasmon at 14.56 eV.", "Up to 8 eV, the mean ε₂ of the transitions between bands has local peaks of 24 at 0.5 eV, 13 at 1.8 eV, 12 at 4.2 eV and 13 at 5.7 eV. For light polarised across c, the ε₂ of the transitions between bands is already over 1 at 0.3 eV, the lowest energy that is looked at, so no onset is given. A clear window, in which it stays under 1 just above the plasmon, is looked for only where the plasmon lies under 5 eV.", "At 633 nm, by axis, ε is 7.9 + 7.5i across c and 4.4 + 19i along c. Depending on the polarisation, it reflects 32% across c and 50% along c, a contrast of 18 points.", "Between 0.5 and 5 eV, a small sphere of it in water absorbs with its most prominent peak at 1.27 eV, where its cross-section for each volume is 12 μm² per μm³ and ε is −1.8 + 7.7i for the polarisation that absorbs most. By 5 eV that cross-section has risen further, to 35. The sphere's plasmon needs ε₁ near −3.5 and a small ε₂.", "From 0.77 eV to 1.03 eV the crystal is hyperbolic: ε₁ is negative for one polarisation and positive for another, and in both larger in size than ε₂. The loss matters least at 0.83 eV, where ε is −23 + 15i across c and 7.0 + 4.6i along c. Its lower end is set by the positive ε₁, and just beyond it ε is 4.3 + 4.6i along c. Its upper end is set by the negative ε₁, and just beyond it ε is −9.6 + 9.8i across c.", "The remaining notes are on the crystal's structure and ground state.", "The crystal lies 63 meV per atom above another structure of this formula, one built by analogy with a form of GdRu₂B₂, in space group Fddd."]}, "run_times": {"this_property": ["r²SCAN single point with independent-particle optics (5 atoms, 864 k-points, 64 bands, k·p interpolation between the k-points): 51 s on 4 vCPUs (Intel Xeon)."]}}